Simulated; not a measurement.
{"formula": "SrIn2P2", "space_group": "P6_3/mmc", "property": "Seebeck coefficient against doping and temperature", "of": {"carriers": "electrons"}, "method": {"name": "Boltzmann equation at a constant relaxation time, on HSE06's bands with spin–orbit coupling, as our own script fitted them to its levels and r²SCAN's", "program": "The DFT code and BoltzTraP2 26.3.1", "known_error": "In our tests on 16 doped crystals with gaps under 1 eV in r²SCAN, it missed 66 measured coefficients by 20 μV/K in the median, and nine in ten by under 70. Our checks add no k-points between the lines that a note describes, so a value can occasionally be off by several times what they show, above all where many bands cross near an edge, as in a supercell."}, "notes": ["Each mass is that of one parabolic band with as many electrons and the same conductivity or Seebeck coefficient.", "The values without an axis are for grains of all orientations side by side.", "While one sign of carrier conducts, the coefficient depends on how the relaxation time changes with energy, and not on its length. The second set of values has scattering in proportion to the density of states, which in doped crystals missed measurements by more, nearly always falling short, and sometimes had the wrong sign.", "The highest power factor is sought among the dopings of 10¹⁷ to 10²¹ per cm³ that give the coefficient the carriers' own sign, and leave the Fermi level within 0.5 eV of the gap.", "Doping only moves the Fermi level in the static crystal's bands, which is crude at 10²¹ per cm³. Phonon drag and polarons are left out, and whether the crystal can be so doped or so heated isn't calculated."], "caution": "The crystal's structure or ground state is in some doubt; see the notes after the results.", "structure": {"cell": {"a": 4.105, "c": 17.855}, "sites": [["Sr", "2a", 0, 0, 0], ["In", "4f", "1/3", "2/3", 0.1722], ["P", "4f", "1/3", "2/3", 0.6087]], "relaxed_in": "r²SCAN+rVV10", "starting_structure": "a measured one from the Crystallography Open Database"}, "values": {"net_doping_per_cm3": [1e+18, 1e+19, 1e+20, 1e+21], "seebeck_coefficient_microvolt_per_K": {"300 K": [-218, -88, -137, -49], "600 K": [-408, -262, -208, -94], "900 K": [-595, -412, -269, -129]}, "seebeck_coefficient_with_scattering_by_density_of_states_microvolt_per_K": {"300 K": [-168, -34, 76, -26], "600 K": [-276, -105, 15, -14], "900 K": [-385, -197, -42, 2]}, "seebeck_coefficient_by_axis_microvolt_per_K": {"a": {"300 K": [-221, -95, -154, -49], "600 K": [-435, -292, -226, -94], "900 K": [-622, -436, -282, -128]}, "c": {"300 K": [-214, -76, -81, -45], "600 K": [-358, -200, -143, null], "900 K": [-517, -338, -216, null]}}, "conductivity_over_relaxation_time_1e18_per_ohm_m_s": {"300 K": [0.23, 2.0, 11, 72], "600 K": [0.16, 1.4, 9.5, 70], "900 K": [0.1, 0.99, 8.4, 66]}, "conductivity_over_relaxation_time_by_axis_1e18_per_ohm_m_s": {"a": {"300 K": [0.21, 1.8, 12, 95], "600 K": [0.16, 1.4, 11, 90], "900 K": [0.12, 1.1, 10, 85]}, "c": {"300 K": [0.28, 2.2, 7.5, 27], "600 K": [0.17, 1.3, 6.1, 29], "900 K": [0.079, 0.73, 4.9, null]}}, "undoped_seebeck_coefficient_microvolt_per_K": {"600 K": -146, "900 K": -32}, "undoped_seebeck_coefficient_with_scattering_by_density_of_states_microvolt_per_K": {"600 K": -603, "900 K": -204}, "undoped_seebeck_coefficient_by_axis_microvolt_per_K": {"a": {"600 K": -623, "900 K": -455}, "c": {"600 K": 285, "900 K": 386}}, "undoped_conductivity_over_relaxation_time_1e18_per_ohm_m_s": {"600 K": 9.7e-05, "900 K": 0.006}, "undoped_conductivity_over_relaxation_time_by_axis_1e18_per_ohm_m_s": {"a": {"600 K": 6.9e-05, "900 K": 0.0045}, "c": {"600 K": 0.00015, "900 K": 0.0091}}, "undoped_carriers_of_each_sign_per_cm3": {"600 K": 330000000000000.0, "900 K": 2.8e+16}, "fermi_level_above_the_conduction_band_bottom_eV": {"300 K": [0.01, 0.13, 0.26, 0.42], "600 K": [-0.07, 0.06, 0.21, 0.41], "900 K": [-0.23, -0.05, 0.14, 0.39]}, "conductivity_mass_in_electron_masses": {"300 K": [0.12, 0.14, 0.27, 0.39], "600 K": [0.17, 0.2, 0.3, 0.4], "900 K": [0.27, 0.28, 0.34, 0.43]}, "seebeck_mass_in_electron_masses": {"300 K": [0.11, 0.14, 1.2, 1.6], "600 K": [0.26, 0.38, 1.1, 1.7], "900 K": [0.74, 0.82, 1.2, 1.6]}, "highest_power_factor_over_relaxation_time_1e10_W_per_m_K2_s": {"300 K": 28, "600 K": 68, "900 K": 110}, "doping_at_that_power_factor_per_cm3": {"300 K": 3e+20, "600 K": 5e+20, "900 K": 8e+20}, "seebeck_coefficient_at_that_power_factor_microvolt_per_K": {"300 K": -106, "600 K": -132, "900 K": -146}, "gap_of_these_bands_eV": 1.03}, "ground_state": {"method": "r²SCAN+rVV10", "program": "dft", "energy_above_hull_meV_per_atom": 0, "magnetic_order": "none"}, "notes_on_the_results": {"notes": ["The bands are r²SCAN's, corrected by a fit to HSE06's own levels at 43 k-points. Near the edges the fit misses a point that is left out of it by about 5 meV, on average.", "The bands have a gap of 1.03 eV, against a gap of 0.81 eV in r²SCAN with spin–orbit coupling.", "The sums count the calculated bands' states within 1.2 eV of the band edges, with BoltzTraP2's limit on the Fermi function's argument (fd._FD_XMAX) set to 60. For the second set, our script finds the mean squared velocity at each energy in bins of 0.005 meV, on up to eight randomly shifted k-meshes.", "BoltzTraP2 interpolated the bands from 164 k-points that symmetry leaves distinct, and misses further points near the edges by about 1 meV. The crystal's lattice planes lie up to 17.9 Å apart, so each k-point near a band edge was put on a line of 12 across the zone, at right angles to those planes. As a check, the sums were repeated with lines of half as many, and with a Fourier series that is smoother from one line to the next, each time with other random shifts. That changes the given tables of Seebeck coefficients and conductivities by 4% or less, with a coefficient's size taken as at least 86 μV/K and at most 500. Any that it changes by over 5%, or doesn't give, is null, as is an axis's coefficient wherever its conductivity is. So is any mass or power factor that rests on one, or itself changes by over 10%, or whose best doping isn't settled.", "The undoped values hang on the gap, and the coefficient above all on the assumption that electrons and holes have the same relaxation time. At 600 and 900 K they hold only for a perfect crystal, since a real one's defects can outnumber so few carriers. At 300 K so few carriers cross the gap that they aren't given.", "The remaining notes are on the crystal's structure and ground state.", "Learned potentials relaxed some other structures of this formula and put them higher, and DFT didn't calculate them, so one may still be lower.", "At its size, the gap in r²SCAN+rVV10 is typically 20 to 40% too narrow, by our tests, and can be under half the real one."]}, "run_times": {"this_property": ["r²SCAN single point, 2 runs (10 atoms): 7 s (72 k-points) and 9 s (243 k-points) on 4 vCPUs (AMD EPYC).", "r²SCAN single point with band energies, 2 runs (10 atoms, 128 k-points): 9 s (bands at 13 k-points) and 19 s (bands at 66 k-points) on 4 vCPUs (AMD EPYC).", "r²SCAN+SOC single point with band energies, 6 runs (10 atoms, 98 k-points): from 9 s (bands at 3 k-points) to 32 s (bands at 98 k-points) on 16 vCPUs, summing to 1.9 min.", "Gaussian-process model of a hybrid's correction to the bands, 3 runs: 1 s each on 4 vCPUs (AMD EPYC), summing to 3 s.", "HSE06+SOC single point with band energies, 2 runs (10 atoms, 16 k-points, light settings): 2.3 min (bands at 17 k-points) and 2.5 min (bands at 22 k-points) on 16 vCPUs (AMD EPYC).", "BoltzTraP2, band interpolation and Boltzmann transport, 3 runs (10 atoms, 10 bands): from 17 s (164 irreducible k-points) to 20 s (116 irreducible k-points) on 4 vCPUs (AMD EPYC), summing to 57 s.", "Together these used 1.9 vCPU-hours."]}}